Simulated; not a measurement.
{"material": "amorphous SiO₂/largely crystalline HfO₂ with an oxide layer of 50% Pm and 50% Sm, at 10.9×10¹⁴ cations/cm²", "family": "thinner and thicker dipole layers between amorphous silica and largely crystalline hafnia", "design": {"dopant": "Pm", "codopant": "Sm", "share": 50, "cations": 12}, "added_cations_1e14_per_cm2": {"Pm": 5.44, "Sm": 5.44}, "method": "Learned potentials made this structure. NEP89 quenched the two films, and PET-MAD relaxed them, and then, with every mass set to 25 u, melted the middle of the stack at 5000 K, held it at 3200 K for 4.5 ps, cooled it to 1400 K in 9 ps and then to 100 K, and relaxed it. r²SCAN in our DFT code at 500 eV (PAW, Γ point, dipole correction) then relaxed it for up to 12 steps, towards 0.12 eV/Å. Atoms tagged 0 stayed where the potentials put them, and those tagged 2 moved as one body. The undoped stacks' and crystalline oxides' values were calculated beforehand in our DFT code, with the same PAW files. A threshold shift is the vacuum step of a blank, which is the same stack with a layer of HfO₂, less this stack's. The learned potential is poor for open 4f shells, so it melted La in place of Pm, and only the DFT relaxation tells the two apart. There Pm is trivalent, with its 4f electrons held in the core, so their levels are left out of the gap. The learned potential is poor for open 4f shells, so it melted Y in place of Sm, and only the DFT relaxation tells the two apart. There Sm is trivalent, with its 4f electrons held in the core, so their levels are left out of the gap. The blank's layer has as many cations as this one. What HSE06 adds to the blank is taken from a blank with eight. No cell was tested for whether bonds still join the silica to the hafnia.", "check_against_measurements": "At this dose the method failed its check. With La, Al and Y, mean shifts from the blank were 0.37 V off, where predicting no shift gives 0.29, though the three came out in the measured order. From the stack with no layer, which wasn't the check's zero, they were 0.20 V off. The measured values were interpolated or scaled from other doses, and the other elements and quantities are unchecked at this one. No measured shift was compared for Pm. No measured shift was compared for Sm.", "limits": "There is no silicon channel, gate metal or fixed charge, and the layer was put at the interface by hand. The potentials have no explicit long-range electrostatics. PET-MAD's energies favour large dipoles more than r²SCAN's do, so it probably exaggerates differences between layers. The slab's free faces can set its gap. The melt's height is fixed by an assumed volume for each oxide, which the added thickness mostly repeats.", "note": "This is one small glass. Its step scatters from glass to glass by 0.6 to 1.2 V, depending on the layer, so only the mean of many is a prediction. A state's shares are as our DFT code divides it among the atoms, and another division would give other shares.", "caution": "Some of these results are doubtful; see the notes after them.", "zero_of_the_shifts": "The blank only adds HfO₂ to HfO₂, which should shift nothing, yet its vacuum step lies 0.41 ± 0.05 V from that of the stack with no layer, for an unknown cause. So the zero of these shifts is unsure by about that much, and those from the blank were mostly more negative than the measured ones.", "threshold_shift_of_all_cells_V": {"mean": -0.766, "standard_error": 0.071, "cells": 128, "mean_from_the_stack_with_no_layer": -0.356}, "r2SCAN": {"vacuum_step_hafnia_less_silica_eV": -0.35, "slab_gap_eV": 3.731, "highest_filled_state_shares": {"O": 0.96, "Si": 0.0, "Hf": 0.04, "Pm": 0.0, "Sm": 0.0}, "lowest_empty_state_shares": {"O": 0.61, "Si": 0.06, "Hf": 0.03, "Pm": 0.18, "Sm": 0.12}, "threshold_shift_V": -1.118, "largest_force_left_eV_per_angstrom": 0.207, "dopants": {"Pm": {"effective_coordination_number": 5.51, "oxygen_bond_angstrom": 2.365, "share_of_its_oxygens_on_Si": 0.5, "share_of_its_oxygens_on_Hf": 0.43}, "Sm": {"effective_coordination_number": 5.05, "oxygen_bond_angstrom": 2.309, "share_of_its_oxygens_on_Si": 0.44, "share_of_its_oxygens_on_Hf": 0.44}}, "Si_O_Si_bridges": 39, "oxygens_on_one_Si": 18, "O_O_bonds": 0}, "structure_from_the_learned_potentials": {"cell_angstrom": [10.5, 10.5, 31.0], "elements": "O O Si O O O O O O O Si O O O Si Si O O Si Si O O Si Si O O Si O Si Si O Si Si Si Si Si O Si Si O Si O Si O O O O O Si O O O O O O Si O O O O O O O Si O O Si O O O O O O Hf Hf Hf O O O Hf O O O O O Hf O O O Hf Hf Hf O O O Hf O O O O O Hf O O O O O O O Hf O O O O Hf O Hf O O Hf Hf O O O Hf O O O O O Hf O Hf Hf Hf Hf O Hf O O O Hf O Hf O O O Pm Pm O O Sm O Pm Pm Sm O O O Sm Sm Pm O Sm O O O O O Sm O Pm O O", "tags": "101000101101001011110110100000111000111111111010111100001000001000010111221122212111221111121222212112122121221211111212211122222221111211122221111111111111111111111111111111", "positions_angstrom": [[8.521, 8.533, 10.254], [10.096, 2.97, 6.252], [0.924, 9.806, 11.465], [10.276, 7.886, 8.375], [8.275, 9.634, 7.732], [0.673, 5.413, 7.493], [8.182, 4.554, 10.637], [6.567, 9.819, 5.587], [3.579, 3.2, 11.23], [2.472, 9.309, 11.744], [7.968, 6.648, 6.601], [3.129, 9.567, 14.875], [10.433, 0.871, 7.796], [6.603, 4.826, 8.593], [6.282, 8.839, 13.108], [10.237, 1.318, 6.242], [7.908, 2.377, 16.347], [0.323, 4.198, 11.02], [0.751, 3.686, 14.776], [4.374, 4.506, 11.921], [8.426, 7.992, 5.745], [5.343, 3.856, 13.14], [8.602, 3.843, 16.545], [3.906, 7.888, 8.151], [5.547, 5.164, 10.968], [9.047, 0.356, 5.617], [1.273, 0.52, 8.627], [5.052, 3.951, 6.771], [8.095, 9.594, 6.119], [8.754, 8.41, 8.683], [5.192, 9.457, 12.008], [3.911, 9.548, 10.973], [3.426, 2.079, 10.063], [2.573, 0.771, 6.087], [4.541, 2.48, 7.222], [5.128, 10.182, 6.252], [1.727, 0.092, 17.508], [9.803, 1.782, 12.565], [8.853, 8.104, 11.794], [4.057, 8.62, 9.658], [6.656, 4.263, 10.124], [3.998, 0.676, 10.72], [7.345, 9.579, 18.231], [3.344, 5.575, 12.457], [10.448, 8.595, 11.965], [2.347, 10.496, 7.523], [1.434, 5.082, 14.438], [4.578, 6.407, 8.002], [9.526, 3.674, 10.296], [1.218, 6.485, 9.938], [5.828, 7.386, 13.492], [6.376, 2.736, 10.576], [7.896, 7.128, 8.17], [5.435, 1.147, 6.934], [3.135, 2.264, 6.426], [9.962, 4.317, 7.214], [10.193, 3.926, 16.038], [4.354, 2.448, 8.828], [2.32, 7.533, 7.912], [6.473, 6.124, 6.244], [8.878, 5.3, 6.491], [1.109, 0.936, 5.407], [4.803, 8.208, 16.536], [0.96, 6.769, 8.387], [9.624, 3.639, 8.661], [4.681, 8.892, 7.137], [5.628, 5.337, 7.394], [1.942, 1.778, 9.468], [3.78, 10.468, 5.328], [0.494, 0.607, 12.39], [4.956, 1.435, 14.489], [0.837, 10.044, 9.862], [5.816, 5.707, 23.662], [7.071, 2.205, 25.243], [8.641, 3.912, 20.301], [6.012, 2.192, 21.564], [8.539, 5.709, 23.848], [5.817, 2.206, 23.661], [5.779, 0.456, 25.618], [3.298, 7.404, 20.385], [5.777, 7.462, 25.617], [1.656, 7.093, 16.944], [1.827, 0.37, 21.354], [7.421, 2.255, 19.894], [0.524, 3.958, 25.609], [9.655, 7.458, 24.136], [2.126, 5.628, 19.798], [9.885, 7.328, 21.901], [7.116, 7.681, 21.318], [4.832, 10.128, 15.8], [8.665, 0.558, 20.38], [7.073, 9.204, 25.243], [9.906, 2.177, 20.093], [3.291, 2.208, 23.857], [5.819, 9.202, 23.659], [9.653, 3.957, 24.135], [0.525, 0.457, 25.61], [7.246, 0.488, 21.828], [8.541, 9.206, 23.849], [4.669, 3.998, 21.983], [9.644, 9.192, 20.146], [4.403, 7.46, 24.147], [8.798, 10.352, 18.135], [8.22, 7.456, 25.666], [2.965, 3.958, 25.669], [4.653, 7.427, 22.012], [5.777, 3.96, 25.618], [1.766, 8.706, 19.698], [8.218, 3.958, 25.661], [1.816, 9.206, 25.243], [9.924, 3.94, 21.994], [0.523, 7.457, 25.61], [6.653, 10.293, 16.936], [2.105, 2.563, 19.79], [6.08, 5.797, 21.489], [6.723, 10.231, 19.586], [0.879, 2.175, 21.495], [0.567, 5.702, 23.653], [7.173, 3.983, 21.742], [1.817, 5.705, 25.242], [7.072, 5.708, 25.242], [7.321, 7.996, 18.41], [4.699, 0.518, 21.981], [8.477, 1.277, 13.37], [9.654, 0.458, 24.137], [3.289, 9.21, 23.857], [2.964, 0.458, 25.672], [3.289, 5.709, 23.856], [0.564, 2.205, 23.655], [8.22, 0.456, 25.664], [4.405, 0.458, 24.148], [9.93, 0.445, 22.017], [8.739, 7.233, 20.045], [0.72, 9.151, 21.506], [5.838, 9.348, 21.472], [4.405, 3.96, 24.146], [4.787, 2.406, 19.901], [3.41, 3.976, 20.367], [4.681, 5.786, 19.934], [0.566, 9.203, 23.655], [8.537, 2.207, 23.849], [1.818, 2.207, 25.241], [2.963, 7.458, 25.67], [0.818, 5.644, 21.612], [7.759, 4.999, 15.743], [6.387, 9.848, 14.374], [7.773, 9.084, 12.519], [6.041, 6.094, 17.511], [3.195, 7.161, 15.22], [2.009, 3.969, 21.861], [4.361, 1.075, 17.14], [8.299, 0.369, 15.452], [10.439, 2.94, 13.545], [3.13, 0.43, 19.323], [0.991, 5.983, 12.04], [6.164, 2.03, 18.078], [4.462, 8.984, 19.984], [10.014, 5.514, 20.057], [5.01, 5.584, 15.375], [0.521, 5.575, 17.983], [1.558, 0.421, 15.453], [6.114, 1.541, 12.476], [1.855, 2.615, 15.31], [0.287, 9.015, 17.857], [1.952, 7.399, 21.871], [7.416, 5.621, 19.865], [8.776, 6.658, 12.458], [9.705, 7.171, 18.222], [8.8, 4.173, 18.113], [6.741, 5.545, 13.836], [5.344, 3.867, 17.449], [4.206, 3.332, 15.464], [10.174, 9.94, 15.675], [9.319, 2.2, 11.067]]}, "structure_after_r2SCAN": {"cell_angstrom": [10.5, 10.5, 31.0], "elements": "O O Si O O O O O O O Si O O O Si Si O O Si Si O O Si Si O O Si O Si Si O Si Si Si Si Si O Si Si O Si O Si O O O O O Si O O O O O O Si O O O O O O O Si O O Si O O O O O O Hf Hf Hf O O O Hf O O O O O Hf O O O Hf Hf Hf O O O Hf O O O O O Hf O O O O O O O Hf O O O O Hf O Hf O O Hf Hf O O O Hf O O O O O Hf O Hf Hf Hf Hf O Hf O O O Hf O Hf O O O Pm Pm O O Sm O Pm Pm Sm O O O Sm Sm Pm O Sm O O O O O Sm O Pm O O", "tags": "101000101101001011110110100000111000111111111010111100001000001000010111221122212111221111121222212112122121221211111212211122222221111211122221111111111111111111111111111111", "positions_angstrom": [[8.522, 8.569, 10.256], [10.096, 2.97, 6.252], [1.002, 9.677, 11.362], [10.276, 7.886, 8.375], [8.275, 9.634, 7.732], [0.673, 5.413, 7.493], [8.124, 4.435, 10.67], [6.567, 9.819, 5.587], [3.454, 3.246, 11.154], [2.559, 9.27, 11.69], [7.968, 6.648, 6.601], [3.196, 9.253, 14.56], [10.433, 0.871, 7.796], [6.603, 4.826, 8.593], [6.361, 8.818, 12.912], [10.237, 1.318, 6.242], [7.814, 2.28, 15.746], [0.217, 4.228, 11.127], [0.725, 3.623, 14.54], [4.322, 4.442, 11.896], [8.426, 7.992, 5.745], [5.279, 3.673, 13.035], [8.529, 3.688, 16.169], [3.906, 7.888, 8.151], [5.536, 5.112, 10.985], [9.047, 0.356, 5.617], [1.273, 0.52, 8.627], [5.052, 3.951, 6.771], [8.095, 9.594, 6.119], [8.754, 8.41, 8.683], [5.377, 9.455, 11.736], [3.969, 9.566, 10.898], [3.394, 2.086, 10.035], [2.573, 0.771, 6.087], [4.541, 2.48, 7.222], [5.128, 10.182, 6.252], [1.891, 0.081, 17.011], [9.798, 1.637, 12.342], [8.957, 8.018, 11.731], [4.081, 8.62, 9.615], [6.612, 4.176, 10.102], [3.99, 0.7, 10.71], [7.482, 9.356, 17.764], [3.345, 5.545, 12.503], [10.572, 8.427, 11.854], [2.347, 10.496, 7.523], [1.099, 5.108, 14.14], [4.578, 6.407, 8.002], [9.521, 3.652, 10.284], [1.256, 6.441, 9.903], [5.847, 7.39, 13.31], [6.296, 2.665, 10.524], [7.896, 7.128, 8.17], [5.435, 1.147, 6.934], [3.135, 2.264, 6.426], [9.962, 4.317, 7.214], [10.141, 3.731, 15.779], [4.354, 2.448, 8.828], [2.32, 7.533, 7.912], [6.473, 6.124, 6.244], [8.878, 5.3, 6.491], [1.109, 0.936, 5.407], [4.89, 7.986, 16.249], [0.96, 6.769, 8.387], [9.624, 3.639, 8.661], [4.681, 8.892, 7.137], [5.628, 5.337, 7.394], [1.909, 1.778, 9.464], [3.78, 10.468, 5.328], [0.476, 0.447, 12.232], [4.464, 1.231, 14.135], [0.913, 9.94, 9.778], [5.933, 5.552, 23.17], [7.188, 2.05, 24.751], [8.714, 3.736, 19.891], [6.1, 2.008, 21.122], [8.656, 5.554, 23.357], [5.934, 2.05, 23.169], [5.896, 0.301, 25.126], [3.429, 7.302, 19.874], [5.894, 7.307, 25.126], [1.876, 6.92, 16.524], [1.932, 0.244, 20.857], [7.521, 2.041, 19.569], [0.641, 3.802, 25.118], [9.772, 7.302, 23.644], [2.267, 5.497, 19.322], [10.014, 7.162, 21.386], [7.235, 7.526, 20.833], [4.829, 9.919, 15.54], [8.786, 0.37, 19.968], [7.19, 9.049, 24.751], [10.002, 2.004, 19.624], [3.408, 2.053, 23.366], [5.937, 9.047, 23.168], [9.771, 3.802, 23.643], [0.642, 0.302, 25.119], [7.361, 0.291, 21.407], [8.658, 9.051, 23.358], [4.773, 3.877, 21.469], [9.761, 9.034, 19.638], [4.52, 7.305, 23.656], [8.913, 10.135, 17.513], [8.338, 7.3, 25.174], [3.083, 3.802, 25.178], [4.757, 7.28, 21.508], [5.895, 3.804, 25.126], [1.924, 8.627, 19.203], [8.336, 3.802, 25.17], [1.933, 9.051, 24.751], [10.056, 3.779, 21.522], [0.641, 7.302, 25.119], [6.695, 10.066, 16.533], [2.203, 2.435, 19.276], [6.187, 5.659, 21.004], [6.94, 9.996, 19.152], [0.995, 2.049, 20.995], [0.684, 5.546, 23.162], [7.266, 3.845, 21.308], [1.934, 5.55, 24.75], [7.19, 5.552, 24.751], [7.449, 7.772, 17.914], [4.812, 0.35, 21.52], [8.376, 1.228, 12.994], [9.771, 0.303, 23.645], [3.406, 9.055, 23.366], [3.082, 0.303, 25.181], [3.407, 5.554, 23.364], [0.681, 2.05, 23.164], [8.337, 0.301, 25.173], [4.522, 0.303, 23.657], [10.054, 0.27, 21.546], [8.872, 7.052, 19.543], [0.844, 9.007, 20.999], [5.966, 9.188, 20.995], [4.523, 3.804, 23.654], [4.853, 2.169, 19.49], [3.541, 3.817, 19.848], [4.825, 5.695, 19.391], [0.683, 9.047, 23.164], [8.654, 2.051, 23.357], [1.935, 2.052, 24.75], [3.08, 7.302, 25.179], [0.947, 5.497, 21.116], [7.775, 4.956, 15.478], [6.319, 9.955, 14.053], [7.961, 8.945, 12.622], [6.036, 5.964, 17.175], [3.372, 6.984, 14.846], [2.141, 3.821, 21.35], [4.458, 0.908, 16.829], [8.449, 0.147, 15.086], [10.543, 2.592, 13.456], [3.187, 0.313, 18.874], [0.99, 6.004, 11.991], [6.331, 1.88, 17.685], [4.576, 8.908, 19.498], [10.126, 5.3, 19.565], [5.044, 5.424, 15.087], [0.693, 5.332, 17.48], [1.798, 0.475, 14.884], [5.962, 1.454, 12.409], [2.001, 2.847, 15.167], [0.52, 8.837, 17.25], [2.069, 7.267, 21.354], [7.53, 5.468, 19.42], [8.881, 6.535, 12.282], [9.841, 6.963, 17.733], [8.583, 3.805, 17.758], [6.829, 5.451, 13.49], [5.294, 3.752, 17.202], [4.268, 3.204, 15.265], [10.441, 9.801, 15.103], [9.469, 2.097, 10.83]]}, "notes_on_the_results": {"known_limit": "Where our DFT code holds a lanthanide's 4f shell in the core, it uses pslibrary's PAW files with an added f projector. That projector was set by agreement with VASP, so a repeat in VASP isn't wholly independent. "}, "run_times": ["melt and quench of 2 cells with the learned potential PET-MAD, 64 runs (174 atoms): 3,325 to 5,804 s each on 4 vCPUs (AMD EPYC, Intel Xeon).", "r²SCAN relaxation in our DFT code, 128 runs (174 atoms): 193 to 1,130 s each on 16 vCPUs (AMD EPYC, Intel Xeon).", "HSE06 single point in our DFT code, 4 runs (174 atoms): 570 to 1,102 s each on 16 vCPUs (AMD EPYC, Intel Xeon)."]}